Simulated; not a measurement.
{"series": "Loss of NMe2 from Zr(NMe2)ₙCl₄₋ₙ as a radical, in the gas", "what_changes": "the number of NMe2 ligands, n", "about": "These values are gathered from the members' own records, and the series may have further members that aren't given here. A pair of members is compared in the methods that have both. The methods disagree on it if two put it in opposite orders, each by more than any stated margin, and it's otherwise too close to tell if one is within that margin. Signs are counted likewise. A percentage is null where the mean size is within the margin. Agreement between methods doesn't show that they're right.", "quantities": [{"quantity": "the reaction's enthalpy at 298 K, in kJ/mol", "methods_and_checks": ["Single points, in Gaussian bases, on PBE0-D3(BJ) structures, with shared vibrational and spin–orbit terms. CCSD(T) is in a triple-zeta basis, with MP2's correction to quadruple zeta. A member may never have been made. The check that follows covers only the members that are marked as within it. On 30 measured transition metals' bond enthalpies (nearly all to F, Cl or methyl, and none of them to Zr or Hf), ωB97M-V is off by a mean of 18 kJ/mol (4.8%), and passes the marks that were set beforehand."], "members": [{"member": "ZrCl3(NMe2)", "ωB97M-V": 372.1, "PBE0-D3(BJ)": 366.2, "r²SCAN-D4": 359.5, "ωB97M(2)": 382.0, "CCSD(T)": 383.4}, {"member": "ZrCl2(NMe2)2", "ωB97M-V": 369.0, "PBE0-D3(BJ)": 359.2, "r²SCAN-D4": 350.8, "ωB97M(2)": 376.9, "CCSD(T)": 377.7}, {"member": "ZrCl(NMe2)3", "ωB97M-V": 376.1, "PBE0-D3(BJ)": 361.1, "r²SCAN-D4": 352.9, "ωB97M(2)": 382.1, "CCSD(T)": 382.1}, {"member": "Zr(NMe2)4", "ωB97M-V": 367.7, "PBE0-D3(BJ)": 350.6, "r²SCAN-D4": 339.1, "ωB97M(2)": 370.3, "CCSD(T)": 369.7}], "agreement": {"margin": 4.0, "all methods": {"on_each_member's_sign": {"agree": 4, "disagree": 0}, "on_each_pair's_order": {"agree": 2, "disagree": 0, "too_close_to_tell": 4}}, "PBE0-D3(BJ) against ωB97M-V": {"on_each_member's_sign": {"agree": 4, "disagree": 0}, "on_each_pair's_order": {"agree": 2, "disagree": 0, "too_close_to_tell": 4}, "mean_difference": -12.0, "mean_absolute_difference_as_percent_of_the_mean_size": 3.2, "mean_absolute_difference_in_changes_between_members_as_percent_of_their_mean_size": 137.1}, "r²SCAN-D4 against ωB97M-V": {"on_each_member's_sign": {"agree": 4, "disagree": 0}, "on_each_pair's_order": {"agree": 2, "disagree": 0, "too_close_to_tell": 4}, "mean_difference": -20.7, "mean_absolute_difference_as_percent_of_the_mean_size": 5.6, "mean_absolute_difference_in_changes_between_members_as_percent_of_their_mean_size": 187.3}, "ωB97M(2) against ωB97M-V": {"on_each_member's_sign": {"agree": 4, "disagree": 0}, "on_each_pair's_order": {"agree": 3, "disagree": 0, "too_close_to_tell": 3}, "mean_difference": 6.6, "mean_absolute_difference_as_percent_of_the_mean_size": 1.8, "mean_absolute_difference_in_changes_between_members_as_percent_of_their_mean_size": 84.1}, "CCSD(T) against ωB97M-V": {"on_each_member's_sign": {"agree": 4, "disagree": 0}, "on_each_pair's_order": {"agree": 3, "disagree": 0, "too_close_to_tell": 3}, "mean_difference": 7.0, "mean_absolute_difference_as_percent_of_the_mean_size": 1.9, "mean_absolute_difference_in_changes_between_members_as_percent_of_their_mean_size": 108.1}}}, {"quantity": "the length of the bond that breaks, in Å", "methods_and_checks": ["Relaxed in PBE0-D3(BJ), in the DFT code. On 33 measured gas-phase bond lengths, PBE0-D3(BJ) is off by a mean of 0.009 Å (0.5%), and passes the marks that were set beforehand."], "members": [{"member": "ZrCl3(NMe2)", "PBE0-D3(BJ)": 1.973}, {"member": "ZrCl2(NMe2)2", "PBE0-D3(BJ)": 1.999}, {"member": "ZrCl(NMe2)3", "PBE0-D3(BJ)": 2.021}, {"member": "Zr(NMe2)4", "PBE0-D3(BJ)": 2.056}]}]}